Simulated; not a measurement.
{"formula": "ZrMn3Rh4", "space_group": "Im-3m", "property": "magnetic ground state among collinear orders", "method": {"name": "r²SCAN", "program": "dft", "known_error": "On metals of V to Ni other than oxides and halides in our tests, it told rightly whether a magnet has a net moment or is an antiferromagnet in 82 of 96, made strong magnets' net moments 14% too large on average, and gave moments to 13 of 22 that have no magnetic order. Its competing phases and elements may have used any of our builds. Put on one zero, their energies agreed within 0.13 meV per atom in nine of ten, but about one magnetic run in fifty ended in another state."}, "notes": ["The moments are spins alone, and a site's is that within a sphere whose radius is about 0.4 of its atom's shortest bond.", "The polarisation is averaged over about 0.1 eV.", "Moments that are too large can reverse the polarisation's sign, as they do in iron.", "In our tests r²SCAN made most magnetic metals' net moments too large, a few by over half. A weak moment can be several times too large, and even a large one may not be real.", "r²SCAN's large moments on Mn made several metals' volumes over 5% too large in our tests."], "caution": "Some of these results are doubtful; see the notes after them.", "values": {"magnetic_order": "ferromagnetic", "kind_of_order_is_decided_in_this_method": true, "net_moment_μB_per_formula_unit": 13.69, "magnetisation_T": 1.34, "site_moments_μB": {"Zr": -0.22, "Mn": 3.96, "Rh": 0.55}, "spin_polarisation_at_fermi_level_percent": 52, "list_of_orders": [{"order": "parallel spins", "energy_meV_per_magnetic_atom": 0}, {"order": "spins opposed in 1/6 of the Mn–Mn pairs at 3.10 Å and 1/3 at 4.39 Å", "energy_meV_per_magnetic_atom": 66}, {"order": "spins opposed in 1/3 of the Mn–Mn pairs at 3.10 Å and half at 4.39 Å", "energy_meV_per_magnetic_atom": 74}, {"order": "spins opposed in 2/3 of the Mn–Mn pairs at 3.10 Å and 2/3 at 4.39 Å", "energy_meV_per_magnetic_atom": 105}, {"order": "spins opposed in all of the Mn–Mn pairs at 3.10 Å and none at 4.39 Å", "energy_meV_per_magnetic_atom": 137}]}, "structure": {"cell": {"a": 6.205}, "sites": [["Zr", "2a", 0, 0, 0], ["Mn", "6b", 0, 0.5, 0.5], ["Rh", "8c", 0.25, 0.25, 0.25]], "relaxed_in": "r²SCAN", "starting_structure": "a calculated one from the Alexandria database"}, "ground_state": {"method": "r²SCAN", "program": "dft", "energy_above_hull_meV_per_atom": 0}, "notes_on_the_results": {"notes": ["By their coarse meshes of k-points, the list's energies can be several meV off.", "This is the lowest state found from seven collinear starts. The list's distances and energies, per Mn, are from rougher runs with fewer k-points, on the structure relaxed from parallel spins. With the two compared states relaxed and with the full k-points, the best other state (spins opposed in 1/3 of the pairs at 3.10 Å and half at 4.39 Å) lies 67 meV per Mn higher. The list leaves out further states, from +132 up."]}}